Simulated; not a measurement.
{"formula": "Sr3Rh2O9", "space_group": "R-3c", "property": "magnetic ordering temperature, exchange couplings and magnons", "method": {"name": "r²SCAN linear response, with a classical Monte Carlo", "program": "The DFT code and UppASD 6.0.2"}, "notes": ["The spins are turned slightly, with all the electrons free to relax, and the energy is mapped on E = −Σ J e·e over pairs of unit vectors, so a positive J favours parallel spins.", "The magnons are from linear spin-wave theory without anisotropy.", "The Curie–Weiss temperature is much rougher than an ordering temperature, and can have the wrong sign where couplings compete.", "A coupling's neighbours are the number of such pairs that an atom of its first site has, on average.", "With the same couplings, quantum spins S would have mean-field and Curie–Weiss temperatures (S + 1)/S times as large as these classical ones.", "An element's sites are numbered as they come in the structure.", "The remaining notes are on the crystal's structure and ground state.", "r²SCAN can choose the wrong magnetic order, or give one to a crystal that really has none."], "caution": "The crystal's structure or ground state is in some doubt; see the notes after the results.", "values": {"neel_temperature_K": 118, "mean_field_temperature_K": 312, "curie_weiss_temperature_K": -312, "model_keeps_the_order": true, "magnon_bandwidth_meV": 50, "fastest_magnon_speed_km_per_s": 23, "slowest_magnon_speed_km_per_s": 14, "mean_spins_with_what_they_induce_μB": {"Rh": 2.65}, "chief_couplings": [{"pair": "Rh–Rh", "distance_Å": 2.77, "neighbours": 1, "spins": "opposed", "J_meV": -9.1}, {"pair": "Rh–Rh", "distance_Å": 3.94, "neighbours": 1, "spins": "opposed", "J_meV": -58.5}, {"pair": "Rh–Rh", "distance_Å": 5.57, "neighbours": 3, "spins": "opposed", "J_meV": -2.3}, {"pair": "Rh–Rh", "distance_Å": 5.8, "neighbours": 3, "spins": "opposed", "J_meV": -1.7}]}, "structure": {"cell": {"a": 9.603, "c": 13.412}, "sites": [["Sr", "18e", 0.332, 0, 0.25], ["Rh", "12c", 0, 0, 0.1468], ["O", "18e", 0.8442, 0, 0.25], ["O", "36f", 0.0011, 0.1695, 0.4167]], "relaxed_in": "r²SCAN", "starting_structure": "a calculated one from the Alexandria database"}, "ground_state": {"method": "r²SCAN", "program": "dft", "energy_above_hull_meV_per_atom": 17, "magnetic_order": "antiferromagnetic"}, "notes_on_the_results": {"notes": ["In this calculation it is an insulator. The moment on O2 (0.39 μB) counts as induced, and not as a spin. Induced moments are by Hirshfeld's partitioning.", "All of one atom's couplings add up to: Rh +80.7 meV. In such a sum each counts as positive where it favours this order. The model fades them out between 7 and 14 Å, and each sum is of the faded ones, though the chief couplings are given whole. In the model, parallel spins lie 81 meV per spin above this order, with the structure held.", "In the model this order is stable against every small turn, so no spiral, canting or other order lies lower.", "The response is on a k-mesh of 108 points, with a smearing of 0.05 eV.", "Moments on 4d and 5d elements, here Rh, often shrink when they're turned far, which this model leaves out.", "The remaining notes are on the crystal's structure and ground state.", "Without a U, the gap in r²SCAN of a compound with moments on an open d shell can be several times too narrow.", "The ground state leaves out spin–orbit coupling, which is strong on Rh, and can change or remove the moments, and with them the order and any gap."]}, "run_times": {"this_property": ["r²SCAN single point (28 atoms, 50 k-points, spin-polarised, light settings): 42 s on 4 vCPUs (Intel Xeon).", "r²SCAN single point with exchange couplings (28 atoms, 108 k-points, spin-polarised): 5.5 min on 16 vCPUs (Intel Xeon).", "UppASD, classical Heisenberg Monte Carlo temperature scan with the model's ground state and spin waves (4 spins and 238 couplings per cell, supercells of some thousands of spins): 2.2 min on 2 vCPUs (AMD EPYC).", "Together these used 95 vCPU-minutes."]}}